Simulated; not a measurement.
{"formula": "C17H17ClN2O3", "space_group": "P-1", "property": "point defect", "of": {"defect": "Cl vacancy"}, "method": {"name": "r²SCAN+rVV10 supercell at one k-point, searched from several starting structures in PBEsol, corrected for its size, and set against HSE06's band edges", "program": "VASP 6.6.1, with our DFT code for the band edges and the permittivity, our DFT code for the search for higher spins, and pydefect 0.10.1 for the correction", "known_error": "Seven anion vacancies' levels were 0.6 eV from measured ones on average; formation energies were 0.5 eV off for Schottky and Frenkel pairs, nearly all in halides, and a like calculation of neutral oxygen vacancies was 0.8 eV off."}, "notes": ["Charges from +3 to −1 were calculated, in a supercell of 160 atoms whose images lie 10.7 Å apart. There, at one mean-value k-point, away from Γ, VASP relaxed eight defect structures with PBEsol, and then, with r²SCAN+rVV10, the best at each charge that the defect held. A relaxation stops, often at its first step in the second functional, once it is predicted to gain under 4 meV more in the first or 8 meV in the second, and that gain is counted. One that runs out of steps may have up to 50 meV left. The size correction (after Kumagai and Oba) uses a static permittivity of 3.1 to 3.6 by axis.", "The remaining notes are on the crystal's structure and ground state.", "In a crystal of molecules, the gap in r²SCAN+rVV10 was typically 35 to 45% narrower than by G₀W₀ in our tests."], "caution": "Some of these results are doubtful; see the notes after them.", "values": {"host_band_gap_eV": 3.48, "stable_charges": [0, -1], "further_charges_may_be_stable": true, "transition_levels": [{"charges": "0/-1", "above_valence_band_eV": 2.35, "below_conduction_band_eV": 1.13}], "formation_energy_with_fermi_level_at_valence_band_top_eV": {"0": -0.62, "-1": 1.73}, "formation_energy_with_fermi_level_in_mid_gap_eV": -0.62, "growth_for_these_energies": {"chemical_potentials_from_elements_at_0_K_eV": {"Cl": -2.39}, "in_equilibrium_with": ["the phases into which the crystal would decompose, in its place", "elemental C", "solid CH₄ from the Materials Project", "solid H₂O from the Materials Project", "solid NH₄Cl from the Materials Project", "solid NH₃·H₂O"]}, "unpaired_electrons": {"0": 1, "-1": 0}}, "structure": {"cell": {"a": 8.297, "b": 9.509, "c": 11.107, "alpha": 112.41, "beta": 97.36, "gamma": 106.4}, "sites": [["C", "2i", 0.0124, 0.4633, 0.2704], ["C", "2i", 0.1009, 0.9589, 0.3169], ["C", "2i", 0.0781, 0.1029, 0.6707], ["C", "2i", 0.1038, 0.5289, 0.8399], ["C", "2i", 0.1259, 0.2681, 0.6715], ["C", "2i", 0.1493, 0.6498, 0.9719], ["C", "2i", 0.1649, 0.3999, 0.8151], ["C", "2i", 0.1788, 0.8751, 0.6742], ["C", "2i", 0.1951, 0.0293, 0.665], ["C", "2i", 0.2527, 0.6448, 0.0776], ["C", "2i", 0.3127, 0.2299, 0.1803], ["C", "2i", 0.3006, 0.1063, 0.235], ["C", "2i", 0.2668, 0.3942, 0.922], ["C", "2i", 0.2786, 0.2976, 0.611], ["C", "2i", 0.311, 0.5158, 0.0527], ["C", "2i", 0.307, 0.4174, 0.5648], ["C", "2i", 0.3934, 0.2189, 0.6141], ["H", "2i", 0.0132, 0.2681, 0.6091], ["H", "2i", 0.0404, 0.3517, 0.2312], ["H", "2i", 0.0449, 0.533, 0.6456], ["H", "2i", 0.045, 0.8035, 0.661], ["H", "2i", 0.1001, 0.7486, 0.9914], ["H", "2i", 0.1368, 0.5654, 0.3114], ["H", "2i", 0.2083, 0.1826, 0.0887], ["H", "2i", 0.2378, 0.8042, 0.604], ["H", "2i", 0.3079, 0.3419, 0.2556], ["H", "2i", 0.2855, 0.7403, 0.179], ["H", "2i", 0.3148, 0.9961, 0.1647], ["H", "2i", 0.3139, 0.2943, 0.9033], ["H", "2i", 0.3976, 0.155, 0.3307], ["H", "2i", 0.4372, 0.2593, 0.155], ["H", "2i", 0.3915, 0.5101, 0.1343], ["H", "2i", 0.3867, 0.8263, 0.4136], ["H", "2i", 0.4094, 0.666, 0.4484], ["O", "2i", 0.1271, 0.0579, 0.2573], ["O", "2i", 0.2137, 0.9141, 0.3545], ["O", "2i", 0.3586, 0.0965, 0.6526], ["N", "2i", 0.3212, 0.5173, 0.5265], ["N", "2i", 0.4555, 0.755, 0.4183], ["Cl", "2i", 0.3004, 0.9232, 0.8412]], "relaxed_in": "r²SCAN+rVV10", "starting_structure": "a measured one from the Crystallography Open Database"}, "ground_state": {"method": "r²SCAN+rVV10", "program": "our DFT code", "energy_above_hull_meV_per_atom": 246, "magnetic_order": "none"}, "notes_on_the_results": {"notes": ["Its formation energy is below zero at every Fermi level, so either the crystal takes up this defect in bulk, or a competing phase that would limit it isn't listed.", "Aligned by the mean electrostatic potential, HSE06's valence-band top lies 0.40 eV below r²SCAN+rVV10's, and its conduction-band bottom 0.44 eV above r²SCAN+rVV10's, whose gap is 2.64 eV with the supercell's settings. Unless it is said below, a deep level stays put while those edges move, so its depth changes by that edge's shift.", "At a charge of 0, with one unpaired electron and 65% of the atoms' spin on two C, its nearest C (at first 1.81 Å away) moves about 0.25 Å outwards. At a charge of −1, its nearest C (at first 1.81 Å away) moves about 0.05 Å outwards.", "By these energies the crystal can't form from Cl₂, H₂, N₂ and O₂ at 1000 K and 1 bar (−1.20 eV for Cl, −0.71 eV for H, −1.03 eV for N and −1.10 eV for O), so, of the growths that its competing phases allow, the one that needs the least of those gases is taken, whether or not it is the best. These energies put the crystal 246 meV per atom above its competing phases of other formulas, so it is taken as level with them, which narrows the chemical potentials' range or fixes them.", "Where a closed shell's last filled and first empty orbitals lay close in energy and were at least partly localised, our DFT code relaxed it in r²SCAN+rVV10 both without spin and as a triplet. For the charge of +1, where they lay 0.09 eV apart, the triplet puts a hole into the valence band, and so isn't counted as a state of the defect; its total energy is 0.14 eV lower than the closed shell's. With the true, wider gap the defect might hold such a triplet, so the spin at +1 is unsure in r²SCAN+rVV10. No state with opposed spins and no net moment was sought.", "For the charge of +1 the higher spin is passed over only for how its spread carriers are counted. With the true, wider gap the defect might hold them otherwise than in r²SCAN+rVV10, and that spin might then be the lower. So the energy at a charge of +1 turns on that, and isn't settled.", "This method gives each carrier all of its band edge's move from r²SCAN to HSE06, or none of it, though a carrier may really take a part. Carriers in a wide orbital are given all of it, which raises the calculated state by 0.8 eV at a charge of +1, and may be too much. So the energy at a charge of +1 turns on that, and isn't settled.", "These numbers aren't settled, and are only for information. With the Fermi level at the valence-band top, the formation energy came out at 0.34 eV at a charge of +1.", "With the Fermi level less than 1.75 eV below the conduction-band bottom its energy is below zero, so it would form until it had pushed the Fermi level back. No growth is in equilibrium with so unstable a crystal. Its own atoms' chemical potentials are on average 0.25 eV higher than those that are used, and one element's may be many times that, which would shift the formation energies, but not the levels.", "HSE06 often makes so wide a gap too narrow, by a few tenths of an eV or, in the widest, by over 2 eV, so levels may lie further from one edge or both than is given, and one just inside the true gap may be missed. The edges' error also passes into the formation energies of charged states, and of those with a shallow or localised carrier.", "At one or more charges, the potentials at the distant atoms, on which the correction for the supercell's size is aligned, disagree among themselves. So that correction is unusually uncertain there, and the values that it's likeliest to spoil aren't given.", "The remaining notes are on the crystal's structure and ground state.", "The crystal's relaxation moved far from the starting structure.", "Its volume ends 8% smaller than in the measured structure from which it began. The calculation leaves out thermal and zero-point expansion."]}, "run_times": {"this_property": ["Our DFT code, r²SCAN single point, 2 runs (80 atoms): 20 s (60 k-points) and 29 s (12 k-points) on 16 vCPUs.", "Our DFT code, r²SCAN single point with band energies, 3 runs (80 atoms): from 35 s (12 k-points, bands at 81 k-points) to 62 s (12 k-points, bands at 70 k-points) on 16 vCPUs, summing to 2.5 min.", "Our DFT code, HSE06 single point with band energies (80 atoms, 12 k-points, bands at 4 k-points): 6.3 min on 32 vCPUs (Intel Xeon).", "Our DFT code, r²SCAN DFPT Γ-point phonons, permittivity and Born charges with their ground state (80 atoms, 36 k-points, further k-points of its own for the field's response): 36 min on 16 vCPUs (Intel Xeon).", "pydefect, finite-size charge corrections, 9 runs: 2 to 3 s each on 4 vCPUs (AMD EPYC), summing to 24 s.", "Our DFT code, r²SCAN+rVV10 relaxation of a supercell's atoms, to compare its spins, 2 runs (159 atoms, 1 k-point): 2.3 min (4 steps) and 5.5 min (spin-polarised, 8 steps) on 4 vCPUs.", "Its runs, timed or not, include those on the perfect crystal, and any on an element, but not those behind its hull of competing phases."]}}